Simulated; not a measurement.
{"formula": "Mg6Ga5Sn", "space_group": "Cmmm", "property": "optical response and colour of a metal", "method": {"name": "r²SCAN", "program": "dft", "known_error": "In our tests on 21 metals, its reflectance near 633 nm missed the measured one by 4 percentage points in the median, but by 19 to 28 in copper, TiN and AuAl₂, and in an earlier test by 38 in VN."}, "notes": ["The spectrum is that of independent particles, without local fields or spin–orbit coupling. The free electrons' damping isn't calculated, but taken as 0.1 eV. The transitions between bands are smeared by 0.1 eV, and their lifetimes, which would smooth peaks and dips, are left out.", "A reflectance is a flat surface's at normal incidence, and the colour is that of its mirror reflection in daylight. They and ε are means over polarisations. The film is free-standing and has that mean ε, and the sunlight is AM1.5G. The sphere is far smaller than the wavelength, and a value for a range is a mean over photon energy. The dip is the lowest clear local minimum from 390 to 750 nm, and its place is only rough.", "The lowest plasmon is taken as the first energy at which ε₁ rises through zero with an ε₂ under 2, or under 5 if that zero is sharp. The strongest peak of energy loss can lie far higher. Over 8 eV ε₁ often grazes zero, so the plasmon can be many eV wide, and another zero could have counted. Its energy hasn't been tested against measurement."], "structure": {"cell": {"a": 4.345, "b": 13.055, "c": 8.168}, "sites": [["Mg", "4k", 0, 0, 0.238], ["Mg", "8n", 0, 0.3313, 0.2401], ["Ga", "2b", 0.5, 0, 0], ["Ga", "4i", 0, 0.1655, 0], ["Ga", "4j", 0, 0.174, 0.5], ["Sn", "2c", 0.5, 0, 0.5]], "relaxed_in": "r²SCAN", "starting_structure": "a calculated one from the Alexandria database"}, "values": {"unscreened_plasma_energy_of_free_electrons_eV": 9.24, "least_unscreened_plasma_energy_over_polarisations_eV": 8.79, "polarisation_of_plasmon_and_onset": "none, as they are those of the mean ε", "lowest_plasmon_eV": 13.17, "interband_onset_eV": null, "reflectance_percent": {"450 nm": 75, "550 nm": 70, "633 nm": 74, "650 nm": 73}, "permittivity_at_633_nm": {"ε1": -8.2, "ε2": 13}, "dip_in_reflectance": {"wavelength_nm": 690, "reflectance_percent": 67}, "interband_ε2": {"0.5 eV": 30, "0.75 eV": 14, "1 eV": 47, "1.25 eV": 19, "1.5 eV": 9.3, "2 eV": 16, "3 eV": 14, "5 eV": 2.1}, "plasmonic_quality_−ε1/ε2_at_633_nm": 0.63, "colour_CIELAB": {"L*": 88, "a*": 3, "b*": -2, "C*": 4}, "sunlight_absorbed_by_an_opaque_piece_percent": 17, "daylight_through_a_10_nm_film_percent": 18, "width_of_hyperbolic_range_eV": 0.13, "absorption_of_a_small_sphere_in_water_um2_per_um3": {"400 to 700 nm": 8.7, "700 to 1350 nm": 2.7}, "mean_interband_ε2_from_800_to_2500_nm": 22}, "ground_state": {"method": "r²SCAN", "program": "dft", "energy_above_hull_meV_per_atom": 74, "magnetic_order": "none"}, "notes_on_the_results": {"notes": ["The free electrons' plasma energy is 9.24 eV (9.4 along a, 9.5 along b and 8.8 along c). With the transitions between bands, the lowest plasmon lies at 13.17 eV, where the mean ε₁ rises through zero and ε₂, with the free electrons' part, is 0.09. By axis, the lowest plasmons are: none under 8 eV along a, none under 8 eV along b and 1.78 eV along c.", "Up to 8 eV, the mean ε₂ of the transitions between bands has local peaks of 47 at 1.0 eV and 22 at 2.2 eV. It is already over 1 at 0.3 eV, the lowest energy that is looked at, so no onset is given. A clear window, in which it stays under 1 just above the plasmon, is looked for only where the plasmon lies under 5 eV.", "At 633 nm, by axis, ε is −23 + 9.6i along a, −23 + 9.1i along b and 21 + 20i along c. Depending on the polarisation, it reflects 86% along a, 86% along b and 50% along c, a contrast of 36 points.", "Between 0.5 and 5 eV, a small sphere of it in water absorbs with its most prominent peak at 1.73 eV, where its cross-section for each volume is 19 μm² per μm³ and ε is −4.0 + 3.3i for the polarisation that absorbs most. By 5 eV that cross-section has risen further, to 63. The sphere's plasmon needs ε₁ near −3.5 and a small ε₂.", "From 1.83 eV to 1.96 eV the crystal is hyperbolic: ε₁ is negative for one polarisation and positive for another, and in both larger in size than ε₂. The loss matters least at 1.88 eV, where ε is −27 + 9.4i along a, −27 + 8.7i along b and 12 + 7.3i along c. Its lower end is set by the positive ε₁, and just beyond it ε is 4.3 + 4.4i along c. Its upper end is set by the positive ε₁, and just beyond it ε is 21 + 23i along c.", "The remaining notes are on the crystal's structure and ground state.", "The crystal's relaxation began in space group C2/m with 12 atoms in the primitive cell, and ended within 0.03 Å of the higher symmetry of space group Cmmm."]}, "run_times": {"this_property": ["r²SCAN single point with independent-particle optics (12 atoms, 300 k-points, 141 bands, k·p interpolation between the k-points): 90 s on 16 vCPUs (AMD EPYC)."]}}